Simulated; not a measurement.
{"formula": "CoPO4", "space_group": "Pnma", "property": "Bader charges", "method": {"name": "r²SCAN+U (U = 2.3 eV on Co), with Bader's analysis of the density", "program": "our DFT code", "known_error": "In our tests on over 100 crystals, our DFT code's and VASP's mean charges of an element differed by 0.01 e in the median, and by about 0.3 e at most, in perchlorates, where our DFT code's match a calculation with all the electrons."}, "notes": ["A Bader charge is not an oxidation state: in a salt it's usually smaller, and in an alloy it also counts how the atoms share the space.", "Our own script averages the atoms' charges, and gives any maximum of the density on a bond between two like atoms of a non-metal or metalloid to those atoms.", "The remaining notes are on the crystal's structure and ground state.", "In our tests on oxides, the gap in r²SCAN with a U missed measured ones by 0.5 eV on average, and was about as often too wide as too narrow.", "r²SCAN+U can choose the wrong magnetic order, or give one to a crystal that really has none."], "structure": {"cell": {"a": 9.592, "b": 5.817, "c": 4.8}, "sites": [["Co", "4c", 0.2312, 0.25, 0.0509], ["P", "4c", 0.4079, 0.25, 0.6134], ["O", "4c", 0.066, 0.25, 0.8464], ["O", "4c", 0.3782, 0.25, 0.301], ["O", "8d", 0.161, 0.5433, 0.2652]], "relaxed_in": "r²SCAN+U (U = 2.3 eV on Co)", "starting_structure": "a calculated one from the Materials Project"}, "values": {"mean_charges_e": {"Co": 1.85, "P": 3.88, "O": -1.43}, "mean_basin_volumes_Å3": {"Co": 8.0, "P": 2.8, "O": 14.1}}, "ground_state": {"method": "r²SCAN+U", "program": "our DFT code", "energy_above_hull_meV_per_atom": 53, "magnetic_order": "antiferromagnetic", "kind_of_order_is_decided_in_this_method": false}, "notes_on_the_results": {"notes": ["The remaining notes are on the crystal's structure and ground state.", "Another structure of this formula, one from the Materials Project in space group Cmcm, lies 38 meV per atom below the crystal."]}, "run_times": {"this_property": ["Our DFT code, r²SCAN+U single point with Bader charges (24 atoms, 144 k-points, spin-polarised): 50 s on 16 vCPUs (AMD EPYC)."]}}